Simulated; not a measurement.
{"formula": "Sr3Ca4Sn3N2", "space_group": "Cmmm", "property": "optical response and colour of a metal", "method": {"name": "r²SCAN", "program": "dft", "known_error": "In our tests on 21 metals, its reflectance near 633 nm missed the measured one by 4 percentage points in the median, but by 19 to 28 in copper, TiN and AuAl₂, and in an earlier test by 38 in VN."}, "notes": ["The spectrum is that of independent particles, without local fields or spin–orbit coupling. The free electrons' damping isn't calculated, but taken as 0.1 eV. The transitions between bands are smeared by 0.1 eV, and their lifetimes, which would smooth peaks and dips, are left out.", "A reflectance is a flat surface's at normal incidence, and the colour is that of its mirror reflection in daylight. They and ε are means over polarisations. The film is free-standing and has that mean ε, and the sunlight is AM1.5G. The sphere is far smaller than the wavelength, and a value for a range is a mean over photon energy."], "caution": "Some of these results are doubtful; see the notes after them.", "values": {"unscreened_plasma_energy_of_free_electrons_eV": null, "polarisation_of_plasmon_and_onset": "none, as they are those of the mean ε", "lowest_plasmon_eV": null, "interband_onset_eV": null, "reflectance_percent": {"450 nm": 41, "550 nm": 39, "633 nm": 41, "650 nm": 40}, "permittivity_at_633_nm": {"ε1": 11, "ε2": 14}, "interband_ε2": {"0.5 eV": 8.9, "0.75 eV": 4.1, "1 eV": 5.0, "1.25 eV": 7.1, "1.5 eV": 11, "2 eV": 14, "3 eV": 10, "5 eV": 5.8}, "colour_CIELAB": {"L*": 69, "a*": 2, "b*": -1, "C*": 2}, "sunlight_absorbed_by_an_opaque_piece_percent": 62, "daylight_through_a_10_nm_film_percent": 36, "width_of_hyperbolic_range_eV": 0.0, "absorption_of_a_small_sphere_in_water_um2_per_um3": {"400 to 700 nm": 13, "700 to 1350 nm": 3.4}, "mean_interband_ε2_from_800_to_2500_nm": 6.6}, "structure": {"cell": {"a": 4.87, "b": 25.689, "c": 5.04}, "sites": [["Sr", "2a", 0, 0, 0], ["Sr", "4i", 0, 0.1971, 0], ["Ca", "4i", 0, 0.4037, 0], ["Ca", "4j", 0, 0.0924, 0.5], ["Sn", "2c", 0.5, 0, 0.5], ["Sn", "4j", 0, 0.2902, 0.5], ["N", "4i", 0, 0.1024, 0]], "relaxed_in": "r²SCAN", "starting_structure": "a calculated one from the Open Quantum Materials Database"}, "ground_state": {"method": "r²SCAN", "program": "dft", "energy_above_hull_meV_per_atom": 20, "magnetic_order": "none"}, "notes_on_the_results": {"notes": ["In this method it is a semimetal, whose few free carriers depend on how the Fermi level is smeared. Their plasma energy comes out about 1.3 eV (1.7 along a, 0.8 along b and 1.4 along c), which is too rough to count as a value, and the plasmon gets none either.", "Up to 8 eV, the mean ε₂ of the transitions between bands has local peaks of 14 at 2.0 eV, 13 at 2.7 eV and 12 at 3.6 eV. It is already over 1 at 0.3 eV, the lowest energy that is looked at, so no onset is given.", "At 633 nm, by axis, ε is 14 + 21i along a, 8.6 + 13i along b and 8.9 + 7.1i along c. Depending on the polarisation, it reflects 50% along a, 40% along b and 32% along c, a contrast of 18 points.", "The absorption of a small sphere of it in water has no strong, clear peak between 0.5 and 5 eV, but rises to 86 μm² per μm³ by 5 eV. The sphere's plasmon needs ε₁ near −3.5 and a small ε₂.", "From 3.45 eV to 4.28 eV, ε₁ is negative for one polarisation and positive for another, and that is the widest of several such stretches. But to count as hyperbolic it has to be larger in size than ε₂ in both, and no such range is 0.05 eV wide. Within that stretch it comes nearest at 3.69 eV, where ε is −0.28 + 11i along a, −4.5 + 12i along b and 3.8 + 11i along c."]}, "run_times": {"this_property": ["r²SCAN single point with independent-particle optics (12 atoms, 243 k-points, 184 bands, k·p interpolation between the k-points): 4.2 min on 4 vCPUs (Intel Xeon)."]}}